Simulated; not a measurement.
{"formula": "Lu6WO12", "space_group": "R-3", "property": "point defect", "of": {"defect": "Zr on Lu's site"}, "method": {"name": "r²SCAN supercell at one k-point, searched from several starting structures in PBEsol, corrected for its size, and set against HSE06's band edges", "program": "VASP 6.6.1, with our DFT code for the band edges and the permittivity, and pydefect 0.10.1 for the correction"}, "notes": ["Charges from +1 to −1 were calculated, in a supercell of 76 atoms whose images lie 9.6 Å apart. There, at one mean-value k-point, away from Γ, VASP relaxed ten defect structures with PBEsol, and then, with r²SCAN, the best at each charge that the defect held. A relaxation stops, often at its first step in the second functional, once it is predicted to gain under 4 meV more in the first or 8 meV in the second, and that gain is counted. One that runs out of steps may have up to 50 meV left. The size correction (after Kumagai and Oba) uses a static permittivity of 18 to 27 by axis.", "Only the nearest neighbours are listed, so longer bonds may be left out. In such a compound of W, HSE06's gap may be too wide as well as too narrow, and the levels' depths err with it. The edges' error also passes into the formation energies of charged states, and of those with a shallow or localised carrier.", "The remaining notes are on the crystal's structure and ground state.", "In a wide-gap oxide of Ti, V, Nb, Ta, Mo or W, the gap in r²SCAN is typically 0 to 15% below the measured edge of absorption, by our tests.", "With spin–orbit coupling a gap in r²SCAN is usually too narrow, so it needn't be nearer the real one than the gap without."], "caution": "Some of these results are doubtful; see the notes after them.", "structure": {"cell": {"a": 9.601, "c": 9.118}, "sites": [["Lu", "18f", 0.0395, 0.2535, 0.6422], ["W", "3a", 0, 0, 0], ["O", "18f", 0.0301, 0.2209, 0.3981], ["O", "18f", 0.0338, 0.1836, 0.8852]], "relaxed_in": "r²SCAN", "starting_structure": "a calculated one from the Alexandria database"}, "values": {"host_band_gap_eV": 4.32, "stable_charges": [1, 0], "further_charges_may_be_stable": true, "transition_levels": [{"charges": "+1/0", "above_valence_band_eV": 3.22, "below_conduction_band_eV": 1.1, "kind": "electron localised at the defect"}], "formation_energy_with_fermi_level_at_valence_band_top_eV": {"+1": -3.2, "0": 0.01}, "formation_energy_with_fermi_level_in_mid_gap_eV": -1.05, "growth_for_these_energies": {"favours_the_defect": "most", "chemical_potentials_from_elements_at_0_K_eV": {"Zr": -4.51, "Lu": -4.62}, "in_equilibrium_with": ["elemental W", "solid Lu₂WO₆ from the Materials Project", "solid Lu₄Zr₃O₁₂ from the Materials Project"]}, "unpaired_electrons": {"+1": 0, "0": 1}, "capture_of_a_carrier": {"charge_before": 0, "captures": "hole", "zero_phonon_line_eV": 3.22, "relaxation_energy_eV": 0.94, "mean_phonon_energy_meV": 69, "huang_rhys_factor": 13.7, "classical_barrier_to_nonradiative_capture_eV": 1.37, "emission_peak_if_radiative_eV": 2.27, "emission_width_at_300_K_eV": 0.64}}, "ground_state": {"method": "r²SCAN", "program": "our DFT code", "energy_above_hull_meV_per_atom": 0, "magnetic_order": "none"}, "notes_on_the_results": {"notes": ["Aligned by the mean electrostatic potential, HSE06's valence-band top lies 0.96 eV below r²SCAN's, and its conduction-band bottom 0.40 eV above r²SCAN's, whose gap is 2.96 eV with the supercell's settings. These values leave out spin–orbit coupling, which narrows the ground state's gap by 0.24 eV. Unless it is said below, a deep level stays put while those edges move, so its depth changes by that edge's shift.", "At the level (+1/0) the electron is localised on a single W (one with 6 O neighbours). Its energy is taken from the orbital that it fills, in the distorted cell with that orbital empty, since r²SCAN would spread it out, and moves with the conduction-band bottom from r²SCAN to HSE06. It isn't known whether the defect can turn negative, since no starting structure put a second electron into the first one's distortion.", "At a charge of +1, it has 6 O at 2.05 to 2.23 Å, where Lu had 6 O at 2.14 to 2.35 Å. At a charge of 0 the defect has the localised electron. 73% of its orbital is on one W. The W's 6 bonds to O, of 1.92 to 1.99 Å, lengthen by between 0.01 and 0.09 Å.", "At a charge of 0 the defect can capture a hole from the valence-band top, which frees 3.22 eV. The atoms then move, by 2.0 amu^½ Å in mass-weighted distance, and give 0.94 eV to phonons, so the emission peaks at 2.27 eV. Of that relaxation, 0.34 eV is the correction for the cell's size, mostly for the ions' polarisation beyond it. The motion and its forces are only those within the cell. By the forces that set off that motion, the phonons' mean energy is 69 meV, and so the Huang–Rhys factor is 14. That makes the band 0.60 eV wide at half its height in the cold, and 0.64 eV at 300 K. The two states' parabolas cross 1.4 eV up, which is the classical barrier to capture without light. Any error in HSE06's gap passes into these energies. Stiff modes rule the phonons' mean energy, so the Huang–Rhys factor is a lower bound. In our tests in GaN, this method's emission peaks were 0.15 to 0.9 eV too low.", "Where Zr has a partly filled d or f shell, its levels are less sure, since r²SCAN misplaces such a shell. At a charge of −1 the extra electrons spread widely from each of the search's usual starting structures that settled in PBEsol, whose conduction band lies too low. So four distorted starting structures were relaxed again at a k-point where that band lies 0.07 eV higher. None gave a settled structure with those electrons localised in the gap. A DX centre isn't ruled out.", "By this method an electron also traps itself in the perfect crystal, by 0.81 eV, so no more than the rest of its depth binds it to the defect.", "O₂ is taken as no richer than at 1000 K and 1 bar, and all else is at 0 K. With the Fermi level less than 3.20 eV above the valence-band top its energy is below zero, so it would form until it had pushed the Fermi level back."], "on_the_method": {"known_error": "Twenty donors' levels were 0.15 eV from measured ones on average, but the seven deeper than 0.1 eV were 0.4 off and the worst 1.4; formation energies were 0.5 eV off for Schottky and Frenkel pairs, nearly all in halides, and a like calculation of neutral oxygen vacancies was 0.8 eV off."}}, "run_times": {"this_property": ["Our DFT code, r²SCAN single point (19 atoms, 54 k-points): 7 s on 4 vCPUs (AMD EPYC 9R45).", "Our DFT code, HSE06 single point with band energies (19 atoms, 3×3×3 k-mesh, bands at 4 k-points): 88 s on 16 vCPUs (AMD EPYC).", "Our DFT code, r²SCAN single point with band energies (19 atoms, 100 k-points, bands at 4 k-points): 15 s on 4 vCPUs (AMD EPYC).", "Our DFT code, r²SCAN DFPT Γ-point phonons, permittivity and Born charges with their ground state (19 atoms, 54 k-points, further k-points of its own for the field's response): 4.3 min on 4 vCPUs (Intel Xeon Platinum 8488C).", "pydefect, finite-size charge corrections, 16 runs: 2 to 5 s each on 4 vCPUs, summing to 40 s.", "Its runs, timed or not, include those on the perfect crystal, and any on an element, but not those behind its hull of competing phases."]}}